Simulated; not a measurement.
{"formula": "BaIr2Al9", "space_group": "P6/mmm", "property": "electric field gradients and quadrupole couplings", "method": {"name": "r²SCAN", "program": "dft", "known_error": "These runs use's own PAW data, which differ from the ground state's."}, "notes": ["The gradients are for atoms at rest. Vzz is the tensor's principal value of largest size. A coupling is the size of eQVzz/h, for the isotope's tabulated quadrupole moment Q (Stone, IAEA, INDC(NDS)-0833, 2021). A site's number counts its element's sites in the structure's order.", "Spin–orbit coupling is left out, which can move the gradients at and beside Ir. In our tests it moved some heavy elements' by next to nothing, and Bi's in Bi₂Se₃ by over half."], "caution": "Some of these results are doubtful; see the notes after them.", "values": {"sites": {"Ba": {"Vzz_1e21_V_per_m2": -2.03, "asymmetry": 0.0, "isotope": "137Ba", "quadrupole_coupling_size_MHz": 11.6, "highest_NQR_line_MHz": 5.78}, "Ir": {"Vzz_1e21_V_per_m2": -10.1, "asymmetry": 0.0, "Vzz_axis": "along c", "isotope": "191Ir", "quadrupole_coupling_size_MHz": 198, "highest_NQR_line_MHz": 99.2}, "Al1": {"Vzz_1e21_V_per_m2": -7.73, "asymmetry": 0.29, "isotope": "27Al", "quadrupole_coupling_size_MHz": 27.4, "highest_NQR_line_MHz": 8.09}, "Al2": {"Vzz_1e21_V_per_m2": 1.11, "asymmetry": 0.57, "isotope": "27Al", "quadrupole_coupling_size_MHz": 3.95, "highest_NQR_line_MHz": 1.12}}}, "structure": {"cell": {"a": 8.137, "c": 4.065}, "sites": [["Ba", "1a", 0, 0, 0], ["Ir", "2c", "1/3", "2/3", 0], ["Al", "3f", 0.5, 0, 0], ["Al", "6m", 0.2136, 0.4272, 0.5]], "relaxed_in": "r²SCAN", "starting_structure": "a calculated one from the Open Quantum Materials Database"}, "ground_state": {"method": "r²SCAN", "program": "dft", "energy_above_hull_meV_per_atom": 0, "magnetic_order": "none"}, "notes_on_the_results": {"notes": ["By Löwdin's projections in the DFT code, Ir's d orbitals hold 8.23 electrons, and dxy + dx²−y² − (dxz + dyz)/2 − dz² is −0.04, with z along the axis of Vzz. These counts move charge from anions to cations, so they compare only between sites with like neighbours, and to about 0.03 electron. A positive imbalance makes Vzz more positive, but uneven p orbitals, which aren't counted, often outweigh it.", "The gradient at Ir is less sure than the known error says.", "At Ba, Al1 and Al2, a coarser mesh of k-points may change the gradient by up to a quarter, or by 0.04 × 10²¹ V/m² where it is small."]}, "run_times": {"this_property": ["r²SCAN single point with electric field gradients (12 atoms, 1,024 k-points): 33 s on 4 vCPUs (Intel Xeon).", "r²SCAN single point with electric field gradients on a coarser k-mesh as a check (12 atoms, 432 k-points): 31 s on 4 vCPUs (Intel Xeon).", "r²SCAN single point (12 atoms, 432 k-points): 17 s on 4 vCPUs (AMD EPYC).", "Together these used 5.4 vCPU-minutes."]}}